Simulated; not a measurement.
{"formula": "Ti8Al3", "space_group": "C2/m", "property": "electric field gradients and quadrupole couplings", "method": {"name": "r²SCAN", "program": "dft", "known_error": "In our tests on 74 crystals, none a known magnet or with a U, 83 quadrupole couplings lay typically 10% from the measured ones, but small ones can be far off, and in four salts with nearly degenerate d orbitals Fe's Mössbauer splittings were mostly 1.6 to 3 times too large."}, "notes": ["The gradients are for atoms at rest. Vzz is the tensor's principal value of largest size. A coupling is the size of eQVzz/h, for the isotope's tabulated quadrupole moment Q (Stone, IAEA, INDC(NDS)-0833, 2021). A site's number counts its element's sites in the structure's order.", "The gradients are those of the magnetic state, whose order, uneven filling of the orbitals or slight distortion can give a site a gradient or an asymmetry that the structure's symmetry forbids. Where it makes a site's atoms differ, the largest is given. An NQR line leaves out the hyperfine field of that order, which would split it."], "caution": "Some of these results are doubtful; see the notes after them.", "structure": {"cell": {"a": 9.422, "b": 3.902, "c": 10.308, "beta": 103.64}, "sites": [["Ti", "4i", 0.1871, 0, 0.2712], ["Ti", "4i", 0.272, 0, 0.9107], ["Ti", "4i", 0.3617, 0, 0.5466], ["Ti", "4i", 0.457, 0, 0.1834], ["Al", "2a", 0, 0, 0], ["Al", "4i", 0.0903, 0, 0.6348]], "relaxed_in": "r²SCAN", "starting_structure": "a calculated one from the Alexandria database"}, "values": {"sites": {"Ti1": {"Vzz_1e21_V_per_m2": 1.07, "asymmetry": 0.9, "isotope": "49Ti", "quadrupole_coupling_size_MHz": 6.38, "highest_NQR_line_MHz": 1.25}, "Ti2": {"Vzz_1e21_V_per_m2": 0.45, "asymmetry": 0.69, "isotope": "49Ti", "quadrupole_coupling_size_MHz": 2.68, "highest_NQR_line_MHz": 0.546}, "Ti3": {"Vzz_1e21_V_per_m2": -1.43, "asymmetry": 0.44, "isotope": "49Ti", "quadrupole_coupling_size_MHz": 8.52, "highest_NQR_line_MHz": 1.79}, "Ti4": {"Vzz_1e21_V_per_m2": -5.06, "asymmetry": 0.06, "isotope": "49Ti", "quadrupole_coupling_size_MHz": 30.2, "highest_NQR_line_MHz": 6.47}, "Al1": {"Vzz_1e21_V_per_m2": 0.21, "asymmetry": 0.14, "Vzz_axis": "at 82° to its shortest bond (to Ti)", "isotope": "27Al", "quadrupole_coupling_size_MHz": 0.752, "highest_NQR_line_MHz": 0.225}, "Al2": {"Vzz_1e21_V_per_m2": 1.16, "asymmetry": 0.59, "Vzz_axis": "along its bonds to Al and Ti", "isotope": "27Al", "quadrupole_coupling_size_MHz": 4.11, "highest_NQR_line_MHz": 1.17}}}, "ground_state": {"method": "r²SCAN", "program": "dft", "energy_above_hull_meV_per_atom": 34, "magnetic_order": "antiferromagnetic"}, "notes_on_the_results": {"notes": ["By Löwdin's projections, Al1's p orbital along the axis of Vzz holds 0.96 electrons, and the two across it 0.93 each on average; Al2's p orbital along the axis of Vzz holds 0.85 electrons, and the two across it 0.94 each on average. These counts move charge from anions to cations, so they compare only between sites with like neighbours, and to about 0.03 electron. In our tests an imbalance of under 0.2 electron followed the gradient poorly.", "At Ti1, Ti2, Ti3 and Ti4, a coarser mesh of k-points may change the gradient by up to a quarter, or by 0.04 × 10²¹ V/m² where it is small.", "Where the asymmetry is near 1, Vzz's sign and axis say little.", "The remaining notes are on the crystal's structure and ground state.", "DFT often gives a metal weak moments that the real one lacks, so this one's may not be real.", "In its magnetic order, a distortion strains the crystal by up to 0.3% and shifts atoms by up to 0.01 Å, which is averaged out in the structure that is given."]}, "run_times": {"this_property": ["r²SCAN single point with electric field gradients, 2 runs (22 atoms, spin-polarised): 94 s (240 k-points) and 4.0 min (594 k-points) on 16 vCPUs (AMD EPYC).", "r²SCAN single point (22 atoms, 288 k-points, spin-polarised): 2.8 min on 16 vCPUs (AMD EPYC).", "Together these used 2.2 vCPU-hours."]}}